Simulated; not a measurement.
{"formula": "Ca6ZrS8", "space_group": "Fm-3m", "property": "Seebeck coefficient against doping and temperature", "of": {"carriers": "electrons"}, "method": {"name": "Boltzmann equation at a constant relaxation time, on HSE06's bands with spin–orbit coupling, as our own script fitted them to its levels and r²SCAN's", "program": "The DFT code and BoltzTraP2 26.3.1", "known_error": "In our only tests with gaps over 1 eV in r²SCAN, on three oxides and TiCoSb, whose gaps reach 2.2 eV, it fell short of all 14 measured coefficients, typically by a third."}, "notes": ["BoltzTraP2 interpolated the bands from 38 k-points that symmetry leaves distinct, and misses further points near the edges by about 1 meV.", "Each mass is that of one parabolic band with as many electrons and the same conductivity or Seebeck coefficient.", "While one sign of carrier conducts, the coefficient depends on how the relaxation time changes with energy, and not on its length. The second set of values has scattering in proportion to the density of states, which in doped crystals missed measurements by more, nearly always falling short, and sometimes had the wrong sign.", "The highest power factor is sought among the dopings of 10¹⁷ to 10²¹ per cm³ that give the coefficient the carriers' own sign, and leave the Fermi level within 0.5 eV of the gap.", "Doping only moves the Fermi level in the static crystal's bands, which is crude at 10²¹ per cm³. Phonon drag and polarons are left out, and whether the crystal can be so doped or so heated isn't calculated.", "The remaining notes are on the crystal's structure and ground state.", "The gap in r²SCAN is typically 20 to 30% too narrow, by our tests."], "values": {"net_doping_per_cm3": [1e+18, 1e+19, 1e+20, 1e+21], "seebeck_coefficient_microvolt_per_K": {"300 K": [-556, -360, -178, -55], "600 K": [-655, -457, -264, -101], "900 K": [-708, -509, -313, -132]}, "seebeck_coefficient_with_scattering_by_density_of_states_microvolt_per_K": {"300 K": [-484, -290, -124, -21], "600 K": [-588, -391, -202, -51], "900 K": [-643, -445, -251, -78]}, "conductivity_over_relaxation_time_1e18_per_ohm_m_s": {"300 K": [0.036, 0.36, 3.5, 31], "600 K": [0.033, 0.33, 3.3, 29], "900 K": [0.03, 0.3, 2.9, 26]}, "fermi_level_above_the_conduction_band_bottom_eV": {"300 K": [-0.1, -0.04, 0.04, 0.2], "600 K": [-0.26, -0.14, -0.01, 0.18], "900 K": [-0.44, -0.27, -0.08, 0.15]}, "conductivity_mass_in_electron_masses": {"300 K": [0.79, 0.79, 0.8, 0.92], "600 K": [0.85, 0.85, 0.86, 0.99], "900 K": [0.95, 0.95, 0.96, 1.1]}, "seebeck_mass_in_electron_masses": {"300 K": [1.6, 1.6, 1.7, 1.9], "600 K": [1.8, 1.8, 1.8, 1.8], "900 K": [1.8, 1.8, 1.8, 1.7]}, "highest_power_factor_over_relaxation_time_1e10_W_per_m_K2_s": {"300 K": 12, "600 K": 32, "900 K": 47}, "doping_at_that_power_factor_per_cm3": {"300 K": 2e+20, "600 K": 5e+20, "900 K": 6e+20}, "seebeck_coefficient_at_that_power_factor_microvolt_per_K": {"300 K": -128, "600 K": -144, "900 K": -166}, "gap_of_these_bands_eV": 3.03}, "structure": {"cell": {"a": 11.311}, "sites": [["Ca", "24d", 0, 0.25, 0.25], ["Zr", "4a", 0, 0, 0], ["S", "8c", 0.25, 0.25, 0.25], ["S", "24e", 0.2299, 0, 0]], "relaxed_in": "r²SCAN", "starting_structure": "a calculated one, made by putting other elements into a structure from the Materials Project or the Crystallography Open Database and relaxing it with the learned potential PET-OMat"}, "ground_state": {"method": "r²SCAN", "program": "dft", "energy_above_hull_meV_per_atom": 0, "magnetic_order": "none"}, "notes_on_the_results": {"notes": ["The bands are r²SCAN's, corrected by a fit to HSE06's own levels at 33 k-points. Near the edges the fit misses a point that is left out of it by about 1 meV, on average.", "The bands have a gap of 3.03 eV, against a gap of 2.43 eV in r²SCAN with spin–orbit coupling.", "Within 0.3 eV of their bottom, the conduction bands have minima at Γ (one valley, shared by 2 bands) and at Γ (one valley, 0.03 eV higher)."]}, "run_times": {"this_property": ["r²SCAN+SOC single point with band energies, 4 runs (15 atoms, 3×3×3 k-mesh): from 9 s (bands at 4 k-points) to 28 s (bands at 42 k-points) on 16 vCPUs (AMD EPYC), summing to 58 s.", "r²SCAN+SOC single point with band energies (15 atoms, 3×3×3 k-mesh, bands at 3 k-points): 20 s on 4 vCPUs (AMD EPYC).", "Gaussian-process model of a hybrid's correction to the bands, 3 runs: 1 to 2 s each on 4 vCPUs (AMD EPYC), summing to 5 s.", "HSE06+SOC single point with band energies, 2 runs (15 atoms, 16 k-points, light settings): 2.3 min (bands at 12 k-points) and 2.4 min (bands at 18 k-points) on 16 vCPUs (AMD EPYC).", "BoltzTraP2, band interpolation and Boltzmann transport (15 atoms, 13 bands, 38 irreducible k-points): 5 s on 4 vCPUs (AMD EPYC).", "BoltzTraP2, band interpolation and search for valleys (15 atoms, 13 bands, 38 irreducible k-points): 3 s on 4 vCPUs (AMD EPYC).", "Together these used 92 vCPU-minutes."]}}